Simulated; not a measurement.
{"formula": "ZnS", "space_group": "P6_3mc", "property": "infrared spectrum", "method": {"name": "r²SCAN, from the harmonic vibrations at Γ and the Born charges", "program": "dft", "known_error": "In our tests of r²SCAN on 200 measured infrared and Raman lines of 41 crystals, half of the frequencies were within 1.6% and nine in ten within 7%, soft ones worst, but no intensity was compared with a measurement."}, "notes": ["By symmetry, the optical modes are 6E2, seen in Raman spectra alone; 5A1 + 5E1, seen in both Raman and infrared spectra; and 6B1, seen in neither.", "The lines are at their harmonic, transverse frequencies. Stability away from Γ wasn't calculated. Only some are described one by one, mostly the strongest. Intensities are areas, averaged over directions and for a mole of the formula as it's written. A relative one has the largest as 100, and is null where symmetry forbids the line. Brackets give the direction of the field that is absorbed. Only the main shares of the kinetic energy are given. A line with no motion named may still stretch bonds.", "The remaining notes are on the crystal's structure and ground state.", "The gap in r²SCAN is typically 20 to 30% too narrow, by our tests."], "structure": {"cell": {"a": 3.809, "c": 18.688}, "sites": [["Zn", "2a", 0, 0, 0], ["Zn", "2b", "1/3", "2/3", 0.1668], ["Zn", "2b", "1/3", "2/3", 0.8332], ["S", "2a", 0, 0, 0.1251], ["S", "2b", "1/3", "2/3", 0.2916], ["S", "2b", "1/3", "2/3", 0.9581]], "relaxed_in": "r²SCAN", "starting_structure": "a calculated one from the Materials Project"}, "values": {"infrared_active_lines": 10, "strongest_line_cm-1": 274, "its_intensity_km_per_mol": 350, "total_intensity_km_per_mol": 534, "highest_polar_longitudinal_frequency_cm-1": 342, "lines": [{"frequency_cm-1": 43, "symmetry": "E2", "relative_intensity": null, "raman_active": true, "kinetic_energy": "Zn 70%, S 30%"}, {"frequency_cm-1": 272, "symmetry": "A1 (∥ c)", "relative_intensity": 52, "raman_active": true, "kinetic_energy": "S 67%, Zn 33%", "motion": "stretches Zn–S"}, {"frequency_cm-1": 274, "symmetry": "E1 (⊥ c)", "relative_intensity": 100, "raman_active": true, "kinetic_energy": "S 67%, Zn 33%", "motion": "stretches Zn–S"}, {"frequency_cm-1": 341, "symmetry": "B1", "relative_intensity": null, "raman_active": false, "kinetic_energy": "S 74%, Zn 26%", "motion": "stretches Zn–S"}], "all_absorbing_lines_cm-1": [66, 67, 172, 173, 272, 274, 281, 285, 338, 339], "their_relative_intensities": [0, 0, 0, 0, 52, 100, 1, 0, 0, 0]}, "measured": ["Measured on ZnS (cubic, F-43m): zone-centre LO phonon 349 cm⁻¹.", "Measured on ZnS (ZnS structure): zone-centre LO phonon 350 cm⁻¹ (infrared reflectivity oscillator fit).", "Measured on ZnS (cubic, F-43m): zone-centre LO phonon 352 cm⁻¹ (300 K)."], "ground_state": {"method": "r²SCAN", "program": "dft", "energy_above_hull_meV_per_atom": 0, "magnetic_order": "none"}, "notes_on_the_results": {"notes": ["The Born charges, as means over directions and each element's atoms, are 1.98 for Zn and −1.98 for S."]}, "run_times": {"this_property": ["r²SCAN DFPT Γ-point phonons, permittivity and Born charges with their ground state (12 atoms, 98 k-points, 128-point k-mesh for the field's response in a reduced basis): 1.9 min on 16 vCPUs (AMD EPYC)."]}}